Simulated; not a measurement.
{"series": "Core levels after adsorption of CpH on the metals, nitrides and oxides that meet in selective deposition", "what_changes": "the surface", "about": "These values are gathered from the members' own records, and the series may have further members that aren't given here. A pair of members is compared in the methods that have both. The methods disagree on it if two put it in opposite orders, each by more than any stated margin, and it's otherwise too close to tell if one is within that margin. Signs are counted likewise. A percentage is null where the mean size is within the margin. Agreement between methods doesn't show that they're right.", "quantities": [{"quantity": "C 1s binding energy from the Fermi level, in eV", "methods_and_checks": ["Plane-wave PAW DFT in VASP 6.6.1, as the difference of total energies with and without a core hole, corrected on a surface for the hole's periodic images. Each functional takes the same structure, which r²SCAN+rVV10 in our DFT code relaxed, mostly from a learned potential's proposal. Each element's binding energies are tied to one measured line, so the functionals' agreement on their size shows little, and it's their changes between members that test them. The runs have a frozen core, and on our test molecules r²SCAN's 2p shifts of Al, Si, P and S were on average 6 to 7% larger than all-electron PySCF's, by up to 0.6 eV, and some metals' were off by as large a share or more. A small shift whose initial- and final-state parts nearly cancel can be off by a larger one. A member with unlike atoms of an element gives the sort that its note names. Unless the quantity names an element, that atom can be of another element from one member to the next, as the one that binds comes first. Outside metals each face has its own zero, its vacuum level, so a change of binding energy between faces includes that of their potentials, and spectra wouldn't show it as it stands. Members can differ in their site and coverage, and their own records have the known errors."], "members": [{"member": "bare Cu(111)", "note": "1s of C in CpH, bonded to H and 2 C, and to Cu of the surface; its sort is unchecked against measurements", "r²SCAN": 284.03, "RPBE": 284.04, "PBEsol": 284.15}, {"member": "bare Ru(0001)", "note": "1s of C in CpH, bonded to H and 2 C, and to Ru of the surface; its sort is unchecked against measurements", "r²SCAN": 283.99, "RPBE": 284.02, "PBEsol": 284.12}, {"member": "Ru(0001), with a quarter layer of O in hcp hollows (2×2)", "note": "1s of C in CpH, bonded to H and 2 C, and to Ru of the surface; the mean of 2 at 283.48 and 1 at 284.30 in r²SCAN; its sort is unchecked against measurements", "r²SCAN": 283.76, "RPBE": 283.81, "PBEsol": 283.91}, {"member": "bare Mo(110)", "note": "1s of C in CpH, bonded to H and 2 C, and to 2 Mo of the surface; its sort is unchecked against measurements", "r²SCAN": 284.32, "RPBE": 284.37, "PBEsol": 284.47}], "agreement": {"margin": 0.1, "all methods": {"on_each_member's_sign": {"agree": 4, "disagree": 0}, "on_each_pair's_order": {"agree": 5, "disagree": 0, "too_close_to_tell": 1}}, "RPBE against r²SCAN": {"on_each_member's_sign": {"agree": 4, "disagree": 0}, "on_each_pair's_order": {"agree": 5, "disagree": 0, "too_close_to_tell": 1}, "mean_difference": 0.035, "mean_absolute_difference_as_percent_of_the_mean_size": 0.0, "mean_absolute_difference_in_changes_between_members_as_percent_of_their_mean_size": 8.1}, "PBEsol against r²SCAN": {"on_each_member's_sign": {"agree": 4, "disagree": 0}, "on_each_pair's_order": {"agree": 5, "disagree": 0, "too_close_to_tell": 1}, "mean_difference": 0.138, "mean_absolute_difference_as_percent_of_the_mean_size": 0.0, "mean_absolute_difference_in_changes_between_members_as_percent_of_their_mean_size": 6.4}}}, {"quantity": "shift from free CpH's C bonded to H and 2 C, in eV", "methods_and_checks": ["Plane-wave PAW DFT in VASP 6.6.1, as the difference of total energies with and without a core hole, corrected on a surface for the hole's periodic images. Each functional takes the same structure, which r²SCAN+rVV10 in our DFT code relaxed, mostly from a learned potential's proposal. Each element's binding energies are tied to one measured line, so the functionals' agreement on their size shows little, and it's their changes between members that test them. The runs have a frozen core, and on our test molecules r²SCAN's 2p shifts of Al, Si, P and S were on average 6 to 7% larger than all-electron PySCF's, by up to 0.6 eV, and some metals' were off by as large a share or more. A small shift whose initial- and final-state parts nearly cancel can be off by a larger one. A member with unlike atoms of an element gives the sort that its note names. Unless the quantity names an element, that atom can be of another element from one member to the next, as the one that binds comes first. Outside metals each face has its own zero, its vacuum level, so a change of binding energy between faces includes that of their potentials, and spectra wouldn't show it as it stands. Members can differ in their site and coverage, and their own records have the known errors."], "members": [{"member": "bare Cu(111)", "note": "1s of C in CpH, bonded to H and 2 C, and to Cu of the surface; counted from free CpH's C bonded to H and 2 C (the one at 290.01 eV in r²SCAN, 1.35 and 1.49 Å from its heavy neighbours); its sort is unchecked against measurements. Of its like atoms that share a line, only the one with the hole gives the shift. They differ in the gas, so a step to another member can include a change of atom.", "r²SCAN": -1.13, "RPBE": -1.32, "PBEsol": -1.07}, {"member": "bare Ru(0001)", "note": "1s of C in CpH, bonded to H and 2 C, and to Ru of the surface; counted from free CpH's C bonded to H and 2 C (the one at 290.01 eV in r²SCAN, 1.35 and 1.50 Å from its heavy neighbours); its sort is unchecked against measurements. Of its like atoms that share a line, only the one with the hole gives the shift. They differ in the gas, so a step to another member can include a change of atom.", "r²SCAN": -0.97, "RPBE": -1.08, "PBEsol": -0.86}, {"member": "Ru(0001), with a quarter layer of O in hcp hollows (2×2)", "note": "1s of C in CpH, bonded to H and 2 C, and to Ru of the surface; the mean of 2 at -1.31 and 1 at -0.80 in r²SCAN; counted from free CpH's C bonded to H and 2 C (the one at 290.01 eV in r²SCAN, 1.35 and 1.50 Å from its heavy neighbours) and free CpH's C bonded to H and 2 C (the one at 290.32 eV in r²SCAN, 1.35 and 1.46 Å from its heavy neighbours); its sort is unchecked against measurements. Of its like atoms that share a line, only the one with the hole gives the shift. They differ in the gas, so a step to another member can include a change of atom.", "r²SCAN": -1.14, "RPBE": -1.23, "PBEsol": -1.02}, {"member": "bare Mo(110)", "note": "1s of C in CpH, bonded to H and 2 C, and to 2 Mo of the surface; counted from free CpH's C bonded to H and 2 C (the mean of 2 such atoms, at 290.01 eV in r²SCAN); its sort is unchecked against measurements", "r²SCAN": -1.06, "RPBE": -1.16, "PBEsol": -0.94}], "agreement": {"margin": 0.1, "all methods": {"on_each_member's_sign": {"agree": 4, "disagree": 0}, "on_each_pair's_order": {"agree": 2, "disagree": 0, "too_close_to_tell": 4}}, "RPBE against r²SCAN": {"on_each_member's_sign": {"agree": 4, "disagree": 0}, "on_each_pair's_order": {"agree": 2, "disagree": 0, "too_close_to_tell": 4}, "mean_difference": -0.123, "mean_absolute_difference_as_percent_of_the_mean_size": 11.4, "mean_absolute_difference_in_changes_between_members_as_percent_of_their_mean_size": null}, "PBEsol against r²SCAN": {"on_each_member's_sign": {"agree": 4, "disagree": 0}, "on_each_pair's_order": {"agree": 2, "disagree": 0, "too_close_to_tell": 4}, "mean_difference": 0.102, "mean_absolute_difference_as_percent_of_the_mean_size": 9.5, "mean_absolute_difference_in_changes_between_members_as_percent_of_their_mean_size": null}}}, {"quantity": "shift from free CpH's C bonded to 2 H and 2 C, in eV", "methods_and_checks": ["Plane-wave PAW DFT in VASP 6.6.1, as the difference of total energies with and without a core hole, corrected on a surface for the hole's periodic images. Each functional takes the same structure, which r²SCAN+rVV10 in our DFT code relaxed, mostly from a learned potential's proposal. Each element's binding energies are tied to one measured line, so the functionals' agreement on their size shows little, and it's their changes between members that test them. The runs have a frozen core, and on our test molecules r²SCAN's 2p shifts of Al, Si, P and S were on average 6 to 7% larger than all-electron PySCF's, by up to 0.6 eV, and some metals' were off by as large a share or more. A small shift whose initial- and final-state parts nearly cancel can be off by a larger one. A member with unlike atoms of an element gives the sort that its note names. Unless the quantity names an element, that atom can be of another element from one member to the next, as the one that binds comes first. Outside metals each face has its own zero, its vacuum level, so a change of binding energy between faces includes that of their potentials, and spectra wouldn't show it as it stands. Members can differ in their site and coverage, and their own records have the known errors."], "members": [{"member": "bare Cu(111)", "note": "1s of C in CpH, bonded to 2 H and 2 C; counted from free CpH's C bonded to 2 H and 2 C; its sort is unchecked against measurements", "r²SCAN": -1.11, "RPBE": -1.33, "PBEsol": -1.14}, {"member": "bare Ru(0001)", "note": "1s of C in CpH, bonded to 2 H and 2 C, and to Ru of the surface; counted from free CpH's C bonded to 2 H and 2 C; its sort is unchecked against measurements", "r²SCAN": -1.11, "RPBE": -1.25, "PBEsol": -1.04}, {"member": "Ru(0001), with a quarter layer of O in hcp hollows (2×2)", "note": "1s of C in CpH, bonded to 2 H and 2 C; counted from free CpH's C bonded to 2 H and 2 C; its sort is unchecked against measurements", "r²SCAN": -1.46, "RPBE": -1.56, "PBEsol": -1.4}, {"member": "bare Mo(110)", "note": "1s of C in CpH, bonded to 2 H and 2 C; counted from free CpH's C bonded to 2 H and 2 C; its sort is unchecked against measurements", "r²SCAN": -1.41, "RPBE": -1.58, "PBEsol": -1.39}], "agreement": {"margin": 0.1, "all methods": {"on_each_member's_sign": {"agree": 4, "disagree": 0}, "on_each_pair's_order": {"agree": 4, "disagree": 0, "too_close_to_tell": 2}}, "RPBE against r²SCAN": {"on_each_member's_sign": {"agree": 4, "disagree": 0}, "on_each_pair's_order": {"agree": 4, "disagree": 0, "too_close_to_tell": 2}, "mean_difference": -0.158, "mean_absolute_difference_as_percent_of_the_mean_size": 12.4, "mean_absolute_difference_in_changes_between_members_as_percent_of_their_mean_size": 28.9}, "PBEsol against r²SCAN": {"on_each_member's_sign": {"agree": 4, "disagree": 0}, "on_each_pair's_order": {"agree": 4, "disagree": 0, "too_close_to_tell": 2}, "mean_difference": 0.03, "mean_absolute_difference_as_percent_of_the_mean_size": 3.5, "mean_absolute_difference_in_changes_between_members_as_percent_of_their_mean_size": 25.2}}}, {"quantity": "shift from the substrate's own line, of a surface atom that the species has changed, in eV", "methods_and_checks": ["Plane-wave PAW DFT in VASP 6.6.1, as the difference of total energies with and without a core hole, corrected on a surface for the hole's periodic images. Each functional takes the same structure, which r²SCAN+rVV10 in our DFT code relaxed, mostly from a learned potential's proposal. Each element's binding energies are tied to one measured line, so the functionals' agreement on their size shows little, and it's their changes between members that test them. The runs have a frozen core, and on our test molecules r²SCAN's 2p shifts of Al, Si, P and S were on average 6 to 7% larger than all-electron PySCF's, by up to 0.6 eV, and some metals' were off by as large a share or more. A small shift whose initial- and final-state parts nearly cancel can be off by a larger one. A member with unlike atoms of an element gives the sort that its note names. Unless the quantity names an element, that atom can be of another element from one member to the next, as the one that binds comes first. Outside metals each face has its own zero, its vacuum level, so a change of binding energy between faces includes that of their potentials, and spectra wouldn't show it as it stands. Members can differ in their site and coverage, and their own records have the known errors."], "members": [{"member": "bare Cu(111)", "note": "2p3/2 of surface Cu bonded to 9 Cu, and to 2 C of the species; its sort is unchecked against measurements", "r²SCAN": 0.08, "RPBE": 0.06, "PBEsol": 0.07}, {"member": "bare Ru(0001)", "note": "3d5/2 of surface Ru bonded to 9 Ru, and to 2 C of the species; its sort is unchecked against measurements", "r²SCAN": -0.29, "RPBE": -0.26, "PBEsol": -0.26}, {"member": "Ru(0001), with a quarter layer of O in hcp hollows (2×2)", "note": "3d5/2 of surface Ru bonded to 9 Ru, and to 2 C of the species; its sort is unchecked against measurements", "r²SCAN": -0.15, "RPBE": -0.14, "PBEsol": -0.14}, {"member": "bare Mo(110)", "note": "3d5/2 of surface Mo bonded to 10 Mo, and to 4 C of the species; its sort is unchecked against measurements", "r²SCAN": 0.12, "RPBE": 0.11, "PBEsol": 0.1}], "agreement": {"margin": 0.1, "all methods": {"on_each_member's_sign": {"agree": 2, "disagree": 0, "too_close_to_tell": 2}, "on_each_pair's_order": {"agree": 5, "disagree": 0, "too_close_to_tell": 1}}, "RPBE against r²SCAN": {"on_each_member's_sign": {"agree": 3, "disagree": 0, "too_close_to_tell": 1}, "on_each_pair's_order": {"agree": 5, "disagree": 0, "too_close_to_tell": 1}, "mean_difference": 0.0025, "mean_absolute_difference_as_percent_of_the_mean_size": 10.9, "mean_absolute_difference_in_changes_between_members_as_percent_of_their_mean_size": 11.6}, "PBEsol against r²SCAN": {"on_each_member's_sign": {"agree": 2, "disagree": 0, "too_close_to_tell": 2}, "on_each_pair's_order": {"agree": 5, "disagree": 0, "too_close_to_tell": 1}, "mean_difference": 0.0025, "mean_absolute_difference_as_percent_of_the_mean_size": 10.9, "mean_absolute_difference_in_changes_between_members_as_percent_of_their_mean_size": 11.6}}}]}